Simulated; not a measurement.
{"formula": "RbTlRuBr6", "space_group": "P312", "property": "relaxed structure and formation energy", "method": {"name": "r²SCAN+rVV10", "program": "our DFT code"}, "notes": ["A learned potential took the relaxation's first steps, and DFT finished it. No distortion of lower symmetry was looked for, except any that an order of spins or orbitals brings, so the crystal may be unstable against one.", "The values with spin–orbit coupling rest on a further run, with no atom moved. All the others leave it out. In our tests on six compounds, our DFT code and VASP differed by 0.01 eV per atom on average in the coupling's effect on the formation energy.", "The hull is built from a list of measured and predicted phases of these elements, in the same method. Most of those were relaxed by a learned potential and then loosely by DFT, which in a few left the potential's cell as it was.", "In our tests the cohesive energies of 22 transition metals missed by 0.4 eV per atom on average, and a compound carries its elements' errors in proportion.", "Without spin–orbit coupling, which lowers free atoms of Tl, Pb, Bi and Po, the cohesive energy is too high.", "The formation energy is relative to bcc Rb, hcp Tl, hcp Ru and solid Br₂.", "Our list of phases has no other structure of this formula, so none was compared."], "caution": "Some of these results are doubtful; see the notes after them.", "values": {"formation_energy_eV_per_atom": -0.83, "energy_above_hull_meV_per_atom": 92, "cohesive_energy_eV_per_atom": 2.92, "band_gap_eV": 0.68, "gap_is_direct": false, "least_direct_gap_eV": 0.81, "density_g_per_cm3": 4.65, "volume_Å3_per_atom": 34.53, "magnetic_order": "none", "formation_energy_with_spin_orbit_eV_per_atom": -0.819, "band_gap_with_spin_orbit_eV": 0.66, "least_direct_gap_with_spin_orbit_eV": 0.73, "dimensions_of_bonding": 3, "is_polar": false, "nearest_neighbours_Å": {"Ru–Br": 2.5, "Tl–Br": 2.86, "Rb–Br": 3.36}, "neighbours": {"Rb": "6 Br at 3.36 Å [RbBr₆ octahedron, angles 82 to 104°]", "Tl": "6 Br at 2.86 Å [TlBr₆ octahedron, angles 75 to 97°]", "Ru": "6 Br at 2.50 Å [RuBr₆ octahedron]", "Br": "1 Ru at 2.50 Å, 1 Tl at 2.86 Å (Ru–Br–Tl 98°) and 1 Rb at 3.36 Å"}, "lowest_mixture_of_other_formulas": [{"formula": "Rb2RuBr6", "space_group": "I4/mmm", "share_of_atoms": 0.5, "formation_energy_eV_per_atom": -1.167, "structure_is_from": "Alexandria"}, {"formula": "Tl2RuBr6", "space_group": "P2_1/c", "share_of_atoms": 0.5, "formation_energy_eV_per_atom": -0.677, "structure_is_from": "Alexandria"}], "energy_above_that_mixture_meV_per_atom": 92}, "structure": {"cell": {"a": 7.025, "c": 7.272}, "sites": [["Rb", "1a", 0, 0, 0], ["Tl", "1d", "1/3", "2/3", 0.5], ["Ru", "1f", "2/3", "1/3", 0.5], ["Br", "6l", 0.3806, 0.0393, 0.6993]], "relaxed_in": "r²SCAN+rVV10", "before_relaxation": {"source": "a calculated one from the Alexandria database", "space_group": "P312", "cell": {"a": 7.282, "c": 7.396}, "sites": [["Rb", "1a", 0, 0, 0], ["Tl", "1d", "1/3", "2/3", 0.5], ["Ru", "1f", "2/3", "1/3", 0.5], ["Br", "6l", 0.3872, 0.0484, 0.6955]]}}, "notes_on_the_results": {"notes": ["With a gap as narrow as this crystal's, r²SCAN+rVV10 can put the wrong valley lowest, as it does in Ge.", "Through its 6 Br, Tl shares edges with 3 Ru. Through its 6 Br, Ru shares edges with 3 Tl. That count leaves out Rb.", "No moments survive from a start with parallel spins.", "The band gap is indirect, from L to Γ. The least direct gap lies at a point near k = (0.38, 0.25, 0.5). Here k is in the reciprocal axes of the conventional cell.", "At its size, the gap in r²SCAN+rVV10 is typically 20 to 40% too narrow, by our tests, and can be under half the real one."], "on_the_method": {"known_error": "On compounds with a large volume per atom in our tests, it missed measured formation enthalpies by 0.06 eV per atom and volumes by 1.7% on average. Its competing phases and elements may have used any of our builds. Put on one zero, their energies agreed within 0.13 meV per atom in nine of ten, but about one magnetic run in fifty ended in another state."}}, "run_times": {"relaxation_and_ground_state": ["The learned potential PET-MAD, first guess at the structure, which DFT may not use (9 atoms): 16 s on 4 vCPUs (AMD EPYC).", "Our DFT code, r²SCAN+rVV10 single point, 4 runs (9 atoms): from 17 s (4×4×4 k-mesh) to 32 s (48 k-points, spin-polarised) on 4 vCPUs (Intel Xeon), summing to 87 s.", "Our DFT code, r²SCAN+rVV10 relaxation (9 atoms, 4×4×4 k-mesh, 6 steps): 22 s on 4 vCPUs (Intel Xeon).", "Our DFT code, r²SCAN+rVV10 single point with band energies (9 atoms, 81 k-points, bands at 66 k-points): 14 s on 16 vCPUs (Intel Xeon).", "Our DFT code, r²SCAN+rVV10 single point with band energies (9 atoms, 81 k-points, bands at 28 k-points): 25 s on 4 vCPUs (Intel Xeon).", "Our DFT code, r²SCAN+rVV10+SOC single point with band energies (9 atoms, 4×4×4 k-mesh, bands at 10 k-points): 14 s on 16 vCPUs (Intel Xeon).", "Together these used 17 vCPU-minutes."]}}